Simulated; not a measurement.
{"formula": "Rb3Cu2Cl7", "space_group": "Ccce", "property": "lattice thermal conductivity", "of": {"temperature_K": 600}, "method": {"name": "the phonons' Boltzmann equation with three-phonon, four-phonon and isotope scattering but none by spins, and wave-like tunnelling between branches, on forces from r²SCAN+rVV10", "program": "The DFT code, phono3py 4.13 and FourPhonon 1.3, with our own scripts for the force constants", "known_error": "In our tests near 300 K, some in PBEsol, crystals that were too anharmonic for this method or had imaginary modes came out at 0.3 to 4 times the measured value."}, "notes": ["The forces are those of the antiferromagnetic state that was calculated, at 0 K. Heat that the spins carry is left out, and so is their scattering of phonons. That scattering would lower the lattice's part, above all where the spins are disordered. In our test at 300 K, MnF₂, MnO and MnTe, and NiO and Fe₂O₃ with a U, came out at 0.7 to 1.4 times their measured conductivities, but Cr₂O₃ at 3.4 times.", "An element's sites are numbered in the order in which the structure lists them.", "Wavevectors q are in the reciprocal axes of the conventional cell. After ≡ comes the shortest equivalent one.", "The remaining notes are on the crystal's structure and ground state.", "Without a U, the gap in r²SCAN+rVV10 of a compound with moments on an open d shell can be several times too narrow.", "r²SCAN+rVV10 can choose the wrong magnetic order, or give one to a crystal that really has none."], "caution": "Some of these results are doubtful; see the notes after them.", "values": {"conductivity_W_per_m_K": null}, "structure": {"origin_choice": 2, "cell": {"a": 7.052, "b": 24.9, "c": 7.052}, "sites": [["Rb", "4a", 0, 0.25, 0.25], ["Rb", "8f", 0, 0.0703, 0.25], ["Cu", "8f", 0, 0.6543, 0.25], ["Cl", "4b", 0, 0.25, 0.75], ["Cl", "8f", 0, 0.5603, 0.25], ["Cl", "16i", 0.2255, 0.1572, 0.5245]], "relaxed_in": "r²SCAN+rVV10", "starting_structure": "a measured one from the Crystallography Open Database"}, "ground_state": {"method": "r²SCAN+rVV10", "program": "dft", "energy_above_hull_meV_per_atom": 0, "magnetic_order": "antiferromagnetic"}, "notes_on_the_results": {"notes": ["The conductivity isn't settled, since in displacements as large as thermal motion's at 600 K the cubic forces are 37.2% of the harmonic ones, and we trust force constants of the lattice at rest only up to 30%. The fitted force constants give no imaginary phonon.", "Its phonons' widths are on average 18.2% of their frequencies, counting none as over 100%, where we trust this perturbation theory only up to 8%. Without four-phonon scattering, whose calculated rates are unsure once they are so high, the mean width would be 9.9%. The solution itself came to 0.38 W/(m K), as a mean over directions. That and the figures below may be far off, and count as no values. In our tests, crystals that were too anharmonic mostly came out at 0.4 to 0.9 times their measured conductivities, but CuI at 4 times. The force constants were fitted to the forces in 58 randomly displaced supercells, with Born charges found by perturbation theory with PBEsol+U, on the crystal as relaxed in that, with a U of 7 eV on Cu.", "By direction, the solution came to 0.37 W/(m K) along a, 0.40 along b and 0.38 along c.", "The heat capacity is 1.59 MJ/(m³ K). In displacements as large as classical thermal motion's, the cubic forces are 37% of the harmonic ones. The strongest bonds set that figure, which says little of a loosely held atom. Over all the modes, most of which carry little heat, the phonons' widths are on average 18.2% of their frequencies, and would be 9.9% without four-phonon scattering. Four-phonon collisions make 27% of the scattering of those that carry the heat.", "Half of the heat is carried by phonons below 27 cm⁻¹, and nine tenths below 96, in a spectrum that reaches 322 and whose widest gap runs from 296 to 314. Half is carried by free paths of over 5.3 nm, in modes that hold 0.52% of the heat capacity. Half is carried by phonons that are faster than 1.8 km/s, and half by those that live longer than 1.9 ps. These medians follow whichever modes still carry the heat, so more scattering can raise them.", "By frequency, in steps of 20 cm⁻¹ from zero, the shares of the heat are 32, 37, 15, 4, 2, 2, 2 and 1%, with 5% above 160. By branch, counted from the lowest at each wavevector, the first 6 carry 29, 27, 20, 4, 2 and 0%, and the other 66 together 18%.", "These are the 8 modes with the largest shares of the heat on this mesh of 294 wavevectors, each with its number of equivalent wavevectors, its frequency, speed and lifetime, and their joint share: branch 2 at q = (0, 1/3, 0), ×2, 6 cm⁻¹, 1.2 km/s, 93 ps, 3.9%; branch 3 at q = (0, 1/3, 0), ×2, 18 cm⁻¹, 4.1 km/s, 7.2 ps, 3.5%; branch 1 at q = (0, 1/3, 0), ×2, 5 cm⁻¹, 1.1 km/s, 85 ps, 3.2%; branch 3 at q = (1/7, 1/3, 1/7), ×8, 33 cm⁻¹, 3.0 km/s, 1.9 ps, 2.4%; branch 3 at q = (0, 1/3, 1/7), ×4, 25 cm⁻¹, 2.8 km/s, 3.7 ps, 2.4%; branch 1 at q = (0, 1/3, 1/7), ×4, 15 cm⁻¹, 2.0 km/s, 6.9 ps, 2.3%; branch 3 at q = (1/7, 1/3, 0), ×4, 25 cm⁻¹, 2.8 km/s, 3.5 ps, 2.2%; branch 3 at q = (1/7, 0, 0), ×2, 22 cm⁻¹, 3.2 km/s, 3.9 ps, 2.1%. The modes nearest Γ also stand for the longer waves that the mesh misses, so their shares, and those of the lowest frequencies, depend on the mesh. The four-phonon rates are sampled at random, so the lifetime and share of a mode that is scattered mostly that way can be far off.", "It would be 22% higher without four-phonon scattering, the same with one isotope of each element, and the same by relaxation times. Tunnelling between modes gives 52% of it, or 0.20 W/(m K), which is left out of the shares of the heat above. Our own correction for the longest sound waves, which phono3py's mesh samples poorly, gives 7% of the conductivity. In grains of 100 nm, whose walls scatter every phonon, it is 0.36 W/(m K), or 95% as much. That includes 0.20 W/(m K) of tunnelling, which was calculated again with the walls' scattering added to the modes' widths. Of the heat in those grains, tunnelling aside, half is carried below 30 cm⁻¹ and nine tenths below 107, and the lowest three branches carry 73%. Tunnelling isn't calculated again for the mean values without four-phonon scattering and with one isotope of each element, but is held at 0.20 W/(m K).", "By the fitted force constants, the lowest optical mode at Γ is 38 cm⁻¹, moving the atoms mostly along c, with 52% of its kinetic energy on Rb (51% on Rb2), 34% on Cl (18% on Cl3 and 16% on Cl2) and 13% on Cu; and the lowest mode of the waves that double the cell, at the zone-boundary point q = (1, 0, 0) ≡ (0, 1, 0), is 11 cm⁻¹, moving the atoms mostly along c, with 40% of its kinetic energy on Rb (25% on Rb2 and 15% on Rb1), 40% on Cl (23% on Cl3 and 11% on Cl2) and 21% on Cu. Under 40 cm⁻¹ the fit can be off by tens of cm⁻¹, and can hide a weak instability. A mode can be low because its atoms are heavy, so these shares needn't show which atom is held most loosely.", "At 600 K its phonons are strongly damped. Heat then also shifts their frequencies, which is left out, and can change the value by a third or more.", "A separate calculation of its harmonic spectrum, by frozen waves, found no imaginary mode at its own wavevectors."]}, "run_times": {"this_property": ["Drawing of randomly displaced supercells: 2 s on 4 vCPUs (AMD EPYC).", "r²SCAN+rVV10 single point, 62 runs (spin-polarised): from 28 s (96 atoms, 4 k-points) to 2.8 min (120 atoms, 8 k-points) on 16 vCPUs, summing to 66 min.", "PBEsol+U single point, 4 runs (24 atoms, spin-polarised): from 24 s (15 k-points, light settings) to 38 s (24 k-points) on 4 vCPUs (AMD EPYC), summing to 2.0 min.", "PBEsol+U single point, 2 runs (24 atoms, spin-polarised): 24 s (64 k-points) and 32 s (96 k-points) on 16 vCPUs (AMD EPYC).", "PBEsol+U search for the lowest filling of the orbitals, 2 runs (24 atoms, 6 k-points, spin-polarised, light settings): 27 to 48 s each on 4 vCPUs (AMD EPYC).", "PBEsol+U relaxation (24 atoms, 32 k-points, spin-polarised, 6 steps): 32 s on 16 vCPUs (AMD EPYC).", "PBEsol+U single point with band energies, 3 runs (24 atoms, 64 k-points, spin-polarised): from 27 s (bands at 6 k-points) to 75 s (bands at 62 k-points) on 16 vCPUs (AMD EPYC), summing to 2.3 min.", "PBEsol+U DFPT permittivity and Born charges with their ground state (24 atoms, 64 k-points, 256-point k-mesh for the field's response in a reduced basis, spin-polarised): 13 min on 32 vCPUs (AMD EPYC).", "phono3py and FourPhonon, phonon Boltzmann transport with three-phonon scattering and randomly sampled four-phonon processes, after a fit of force constants to given forces (24 atoms, 294 three-phonon q-points): 5.8 min on 16 vCPUs (AMD EPYC).", "Together these used 27 vCPU-hours."]}}